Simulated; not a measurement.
{"material": "amorphous In₅₉Ga₂₂Al₁₉ oxide", "nominal_atomic_percent": {"Al": 7.6, "Ga": 8.8, "In": 23.6, "O": 60.0}, "how_its_cells_were_made": "The learned potential PET-MAD-S 1.6 cooled 6 melts of about 100 atoms (starting temperature 3500 to 4000 K) at 76 to 87 K/ps, with its pressure corrected to DFT's, to 45% of their starting temperature, and then to 300 K in a few ps. VASP, in r²SCAN+rVV10 without spin, then relaxed each glass's atoms and volume at 0 K. Springs kept the hot anions from pairing. So fast a quench leaves more disorder than a real glass has, and the composition may really crystallise or unmix.", "cell": "Number 2 of 6. One cell's values scatter about the glass's.", "atoms_in_the_cell": {"Al": 8, "Ga": 9, "In": 23, "O": 60}, "structure": {"method": "A learned potential's quench, last relaxed in r²SCAN+rVV10 by our DFT code.", "cubic_cell_side_angstrom": 10.81, "positions_angstrom": {"Al": [[5.3, 10.57, 3.38], [10.76, 3.59, 8.54], [7.01, 2.19, 8.64], [9.63, 4.8, 3.53], [5.44, 9.56, 8.21], [7.08, 3.49, 0.94], [10.14, 9.11, 6.57], [1.94, 7.68, 4.34]], "Ga": [[4.04, 3.5, 8.3], [8.47, 1.34, 0.02], [6.02, 4.73, 3.58], [7.78, 6.54, 1.65], [7.63, 7.67, 9.37], [1.29, 2.97, 2.81], [7.52, 3.64, 5.7], [2.45, 3.32, 10.62], [9.82, 0.5, 8.47]], "In": [[9.75, 8.97, 2.93], [8.42, 5.16, 8.29], [4.21, 2.24, 2.46], [7.87, 1.12, 2.94], [0.28, 6.37, 6.51], [3.36, 0.35, 10.05], [2.62, 8.7, 7.04], [5.59, 6.5, 6.91], [3.26, 4.57, 5.33], [5.43, 6.0, 0.08], [0.41, 0.11, 1.15], [1.93, 1.35, 7.29], [2.43, 8.0, 1.27], [6.22, 9.76, 0.78], [2.69, 6.1, 9.3], [2.16, 10.53, 4.05], [4.9, 7.55, 3.75], [5.01, 1.59, 5.98], [8.29, 6.98, 5.06], [10.09, 1.37, 5.04], [7.42, 9.8, 6.02], [0.05, 8.21, 9.8], [10.59, 5.12, 0.26]], "O": [[3.89, 5.2, 7.49], [2.92, 3.51, 3.53], [9.87, 0.3, 3.13], [7.43, 5.48, 6.4], [9.39, 7.52, 7.03], [6.78, 10.66, 4.24], [6.54, 6.18, 8.86], [1.33, 4.36, 9.37], [5.78, 3.25, 5.0], [1.14, 8.86, 3.14], [5.71, 0.82, 2.04], [8.01, 10.7, 1.09], [8.08, 0.82, 9.01], [9.5, 3.93, 9.73], [7.12, 8.94, 8.19], [1.19, 3.73, 1.13], [4.49, 8.12, 7.75], [0.04, 1.98, 7.84], [3.29, 8.84, 4.92], [9.31, 10.8, 6.63], [10.29, 4.66, 7.26], [1.15, 6.74, 0.09], [6.94, 7.82, 0.3], [4.06, 0.73, 4.19], [1.45, 7.32, 8.19], [9.15, 8.98, 4.99], [5.18, 10.21, 9.85], [2.11, 9.86, 0.29], [5.76, 3.59, 2.14], [2.06, 6.24, 5.42], [4.94, 5.7, 4.83], [2.78, 2.22, 9.05], [8.24, 2.14, 4.84], [7.88, 3.19, 7.5], [3.85, 7.25, 10.66], [7.88, 4.72, 3.99], [4.89, 9.17, 2.41], [6.84, 2.53, 10.34], [6.37, 7.93, 5.4], [1.62, 1.13, 2.56], [10.63, 3.35, 3.82], [10.35, 9.04, 0.88], [9.24, 6.82, 9.71], [3.25, 2.78, 6.47], [2.98, 10.52, 7.99], [5.39, 2.33, 7.98], [3.96, 4.45, 10.08], [9.47, 5.54, 1.92], [0.89, 8.56, 5.81], [1.16, 0.74, 5.5], [10.29, 1.05, 10.38], [8.45, 2.57, 1.55], [8.12, 7.74, 2.96], [10.71, 9.66, 8.32], [5.94, 6.25, 2.38], [5.7, 10.68, 6.86], [10.16, 6.12, 4.56], [7.28, 5.15, 0.45], [2.95, 6.99, 2.98], [3.36, 1.92, 0.64]]}}, "density": {"method": "The volume that VASP's r²SCAN+rVV10 gave after the learned potential's quench.", "known_error": "It was 4% from the measured density (root mean square) in 45 oxide glasses and dense films.", "g_per_cm3": 5.84}, "thermal_conductivity": {"method": "Calculated by the harmonic theory of Allen and Feldman, in r²SCAN+rVV10 without spin, by our plane-wave PAW DFT code. That relaxed the cell's atoms again at its volume, to 0.003 eV/Å, and found its force constants by perturbation theory, at 500 eV and Γ. They were interpolated to 4×4×4 wavevectors, with the long-ranged forces of the Born charges. A mode's diffusivity sums its couplings to the others by the heat flux, and we gave that sum's delta function a Gaussian's standard deviation of 1.1 meV, which is four spacings of the lower half of the modes. The modes have Bose–Einstein statistics, and the structure is frozen at every temperature. Anharmonicity, the long free paths of sound waves, any electrons' heat and a film's interfaces are left out.", "known_error": "It usually reads low, and it failed its check on films. For about 55 bulk oxide glasses at room temperature, it gave a median 0.8 of the measured value, and 0.65 to 1.1 for eight in ten. About a quarter of those were measured as diffusivities, which we multiplied by our own heat capacities. For 19 oxide and nitride films the median was 0.8 too, but that range was 0.5 to 1.6, and it predicted the changes between one laboratory's films no better than assuming none. In–Zn and In–Ga–Zn oxides read 0.45 to 0.75, and no oxide of Hf or Zr could be checked. Other temperatures are nearly unchecked, and the cold values can be much lower still, as Si₃N₄'s was at 100 K.", "at_300_k_w_per_m_k": 0.75, "along_x_y_and_z_at_300_k_w_per_m_k": [0.726, 0.708, 0.817], "by_temperature_w_per_m_k": {"100 K": 0.414, "150 K": 0.546, "200 K": 0.639, "250 K": 0.704, "300 K": 0.75, "400 K": 0.807, "500 K": 0.838, "600 K": 0.856}}, "dielectric_response": {"method": "Perturbation theory in r²SCAN+rVV10 by our DFT code, on a shifted 2×2×2 mesh, with the ions' part from the harmonic modes at Γ. One soft mode can dominate that part in a cell.", "known_error": "These weren't themselves checked against measurements. In 356 oxide cells both constants were a median 2% above those of a method in VASP, whose static constant erred by about 25% against measured oxides. That one was 1.6 to 1.8 times too high for five of nine films with much La or Zr, and only 0.4 to 0.6 of the four highest measured constants, those of Nb₂O₅, SrTa₂O₆, LaLuO₃ and a bismuth borate.", "electronic_dielectric_constant": 3.9, "static_dielectric_constant": 12.3, "mean_born_charges_e": {"Al": 2.73, "Ga": 2.95, "In": 3.23, "O": -2.04}}, "run_times": ["r²SCAN+rVV10 relaxation, perturbation theory with a field and Allen–Feldman sums in our DFT code (100 atoms): 566 s on 16 vCPUs (AMD EPYC)."]}